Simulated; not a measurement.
{"formula": "Ta2Nb3B6", "space_group": "Cmmm", "property": "plasma frequency and Fermi velocity", "method": {"name": "r²SCAN", "program": "The DFT code and BoltzTraP2 26.3.1", "known_error": "In our tests on 28 metals, its plasma frequencies missed the measured ones by 13% in the median and were mostly too high, most of all in the magnets Fe and FeSn, at 1.7 and 2.6 times the measured."}, "notes": ["BoltzTraP2 interpolated the bands from 417 irreducible k-points. The sums over the Fermi surface are at 300 K, without spin–orbit coupling. The plasma frequency is Drude's, unscreened. All electrons are taken to have one mean free path λ, which isn't calculated. Correlations that make electrons heavier are left out."], "values": {"plasma_frequency_eV": 5.0, "rms_fermi_velocity_1e5_m_per_s": 6.36, "resistivity_times_mean_free_path_1e-16_ohm_m2": 13.2, "lowest_plasma_frequency_eV": 4.69, "highest_plasma_frequency_eV": 5.29, "resistivity_times_mean_free_path_along_best_axis_1e-16_ohm_m2": 11.6, "resistivity_times_mean_free_path_along_worst_axis_1e-16_ohm_m2": 14.7}, "structure": {"cell": {"a": 3.148, "b": 22.737, "c": 3.301}, "sites": [["Ta", "4i", 0, 0.3857, 0], ["Nb", "2a", 0, 0, 0], ["Nb", "4j", 0, 0.1943, 0.5], ["B", "4i", 0, 0.2729, 0], ["B", "4j", 0, 0.0823, 0.5], ["B", "4j", 0, 0.4602, 0.5]], "relaxed_in": "r²SCAN", "starting_structure": "a calculated one from the Open Quantum Materials Database"}, "ground_state": {"method": "r²SCAN", "program": "dft", "energy_above_hull_meV_per_atom": 5, "magnetic_order": "none"}, "notes_on_the_results": {"notes": ["The plasma frequency is 5.29 eV along a, 5.00 along b and 4.69 along c, with a root mean square of 5.00. On their own k-mesh, these sums have 0.25 states per eV and atom at the Fermi level.", "The resistivity times λ is 11.6 × 10⁻¹⁶ Ω m² along a, 13.6 along b and 14.7 along c, with a harmonic mean of 13.2."]}, "run_times": {"this_property": ["r²SCAN single point with band energies, 3 runs (11 atoms, 560 k-points): from 6 s (bands at 128 k-points) to 10 s (bands at 417 k-points) on 16 vCPUs (AMD EPYC), summing to 24 s.", "BoltzTraP2, band interpolation and Boltzmann transport, 2 runs (11 atoms, 6 bands): 8 s (128 irreducible k-points) and 8 s (417 irreducible k-points) on 4 vCPUs (AMD EPYC).", "Together these used 7.5 vCPU-minutes."]}}